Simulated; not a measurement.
{"formula": "Y6ZnSn2", "space_group": "P-62m", "property": "Mössbauer parameters", "of": {"nucleus": "119Sn"}, "method": {"name": "r²SCAN", "program": "dft", "known_error": "In our tests its isomer shifts missed 27 measured ones by 0.12 mm/s on average, and its splittings were typically a quarter off, and too large for tin(II)."}, "notes": ["The parameters are for atoms at rest. Velocities are for the γ ray of 23.87 keV. The splitting has the sign of eQVzz, for the excited level's tabulated quadrupole moment Q of −132 mb (Stone, IAEA, INDC(NDS)-0833, 2021).", "The hyperfine field rests on the calculated magnetic order, leaves out its orbital and dipolar parts, and isn't given as a value. At Sb in Pd₂MnSb it was 15% too large (Phys. Rev. C 13, OSTI 7362589).", "The isomer shift is against CaSnO₃ or SnO₂, from the density at the nucleus by a straight line that is fitted to the measured shifts of 27 sites. How well it ranks similar crystals hasn't been tested.", "Spin–orbit coupling is left out, which can move the gradients at and beside Sn. In our tests it moved some heavy elements' by next to nothing, and Bi's in Bi₂Se₃ by over half.", "The gradients are those of the magnetic state, whose order, uneven filling of the orbitals or slight distortion can give a site a gradient or an asymmetry that the structure's symmetry forbids.", "The remaining notes are on the crystal's structure and ground state.", "r²SCAN can give a metal moments that are too large, or that the real one lacks, and can choose the wrong order."], "structure": {"cell": {"a": 8.3, "c": 4.283}, "sites": [["Y", "3f", 0.4066, 0, 0], ["Y", "3g", 0.7519, 0, 0.5], ["Zn", "1a", 0, 0, 0], ["Sn", "2d", "1/3", "2/3", 0.5]], "relaxed_in": "r²SCAN", "starting_structure": "a calculated one from the Alexandria database"}, "values": {"sites": {"Sn": {"isomer_shift_mm_per_s": 1.75, "quadrupole_splitting_mm_per_s": -0.39, "Vzz_1e21_V_per_m2": 4.76, "asymmetry": 0, "Vzz_axis": "along c", "contact_hyperfine_field_T": null}}}, "ground_state": {"method": "r²SCAN", "program": "dft", "energy_above_hull_meV_per_atom": 15, "magnetic_order": "ferromagnetic"}, "notes_on_the_results": {"notes": ["At Sn the calculation gives a contact hyperfine field of −3.3 T, counted as positive along the crystal's net spin moment.", "By Löwdin's projections, Sn's valence shell holds 1.37 s and 3.40 p electrons, of which the p orbital along the axis of Vzz holds 1.09 electrons, and the two across it 1.15 each on average. These counts move charge from anions to cations, so they compare only between sites with like neighbours, and to about 0.03 electron. In our tests an imbalance of under 0.2 electron followed the gradient poorly. In a few test crystals an s electron was worth about +3.6 mm/s of shift, and a p electron −0.4."]}, "run_times": {"this_property": ["r²SCAN single point with electric field gradients, 2 runs (9 atoms, spin-polarised): 44 s (960 k-points) and 64 s (1,900 k-points) on 16 vCPUs (AMD EPYC).", "r²SCAN single point (9 atoms, 432 k-points, spin-polarised): 95 s on 4 vCPUs (AMD EPYC).", "Together these used 35 vCPU-minutes."]}}